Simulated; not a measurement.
{"formula": "IrPd2Bi4", "space_group": "C2/m", "property": "Mössbauer parameters", "of": {"nucleus": "193Ir"}, "method": {"name": "r²SCAN", "program": "dft", "known_error": "These runs use's own PAW data, which differ from the ground state's."}, "notes": ["Spin–orbit coupling is left out, which can move the gradients at and beside Ir and Bi. In our tests it moved some heavy elements' by next to nothing, and Bi's in Bi₂Se₃ by over half."], "values": {"sites": {"Ir": {"isomer_shift_mm_per_s": -0.65, "quadrupole_splitting_mm_per_s": 0.67, "Vzz_1e21_V_per_m2": 4.22, "asymmetry": 0.47, "Vzz_axis": "at 57° to its shortest bond (to Bi)"}}}, "structure": {"cell": {"a": 13.267, "b": 4.181, "c": 7.062, "beta": 120.39}, "sites": [["Ir", "2a", 0, 0, 0], ["Pd", "4i", 0.2559, 0, 0.2751], ["Bi", "4i", 0.1129, 0, 0.457], ["Bi", "4i", 0.3752, 0, 0.0379]], "relaxed_in": "r²SCAN", "starting_structure": "a calculated one from the Alexandria database"}, "ground_state": {"method": "r²SCAN", "program": "dft", "energy_above_hull_meV_per_atom": 52, "magnetic_order": "none"}, "notes_on_the_results": {"notes": ["The parameters are for atoms at rest. Velocities are for the γ ray of 73 keV. The splitting has the sign of eQVzz, for the ground level's tabulated quadrupole moment Q of +751 mb (Stone, IAEA, INDC(NDS)-0833, 2021).", "By Löwdin's projections in the DFT code, Ir's d orbitals hold 8.22 electrons, and dxy + dx²−y² − (dxz + dyz)/2 − dz² is 0.00, with z along the axis of Vzz. These counts move charge from anions to cations, so they compare only between sites with like neighbours, and to about 0.03 electron. A positive imbalance makes Vzz more positive, but uneven p orbitals, which aren't counted, often outweigh it.", "The isomer shift is against Ir metal, from the density at the nucleus by a straight line that is fitted to the measured shifts of 7 sites. So few sites make the known error itself unsure, and five of them are complex ions, which we calculated in salts of our own choice."]}, "run_times": {"this_property": ["r²SCAN single point with electric field gradients (7 atoms, 2,400 k-points): 66 s on 16 vCPUs (Intel Xeon).", "r²SCAN single point with electric field gradients on a coarser k-mesh as a check (7 atoms, 1,125 k-points): 2.5 min on 4 vCPUs (Intel Xeon).", "r²SCAN single point (7 atoms, 560 k-points): 13 s on 16 vCPUs (AMD EPYC).", "Together these used 31 vCPU-minutes."]}}